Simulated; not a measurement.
{"formula": "SrCaCuGe2Si", "space_group": "Fmmm", "property": "orbital make-up of the electronic states", "method": {"name": "r²SCAN, with Löwdin's projections of the states", "program": "our DFT code", "known_error": "In our tests on 61 crystals, our DFT code and VASP agreed within 0.05 eV on a centre and 1 point on a share nine times in ten, but another choice of orbitals often changes a share by 10 to 60% of itself, and typically moves a centre by 0.1 eV, or by 0.3 for an early metal's d and 0.7 for a metal's p."}, "notes": ["Our DFT code projects the states on free atoms' orbitals, made orthogonal by Löwdin's method, and our own script averages over energy, so counts and shares are approximate.", "A shell's centre is the mean energy of the middle 80% of its filled states, over all its element's atoms, and its marks are the means around their 10% and 90% points. Its count includes its share of the bonds, so a formally empty shell has one too.", "Energies are from the Fermi level, and states are counted down to −12 eV, or −17 for Ge 4s, Ge 4p and Si 3p. A shell may have gaps between its marks, so its centre is a mean and needn't be a level. Weight in a distant band can pull a mark far out, and the centre too.", "Densities of states are of both spins, and are converged to about 5%, except beside narrow peaks and in dips. Those at the Fermi level are averaged over about 0.1 eV, so beside a steep edge they take in its tail.", "The rest of the states lies in shells that aren't named, such as most elements' outer s, or in no orbital, as between the atoms. Most metals' empty p shells aren't projected on, so their neighbours' counts and shares take in part of that weight.", "The empty d shells of Sr and Ca are projected on for the shares, and not for the counts.", "The d shells of Sr and Ca are wide enough to take in part of the neighbours' states, so their weight at the Fermi level can be too high."], "values": {"filled_shells": {"Cu 3d": {"electrons_per_atom": 9.8, "centre_eV": -3.39, "lower_mark_eV": -4.1, "upper_mark_eV": -2.5}, "Ge 4s": {"electrons_per_atom": 1.5, "centre_eV": -8.96, "lower_mark_eV": -11.0, "upper_mark_eV": -4.0}, "Ge 4p": {"electrons_per_atom": 3.5, "centre_eV": -2.89, "lower_mark_eV": -6.8, "upper_mark_eV": -0.8}, "Si 3p": {"electrons_per_atom": 3.5, "centre_eV": -2.77, "lower_mark_eV": -6.8, "upper_mark_eV": -0.7}}, "states_at_the_fermi_level_per_eV_per_atom": 0.15, "mean_states_per_eV_per_atom_in_ranges_from_the_fermi_level": {"−1.5 to 0 eV": 0.36, "−0.3 to 0 eV": 0.23, "0 to 0.3 eV": 0.15, "0 to 1.5 eV": 0.29}, "shares_at_the_fermi_level_percent": {"Ge 4p": 34, "Sr 4d": 25, "Ca 3d": 14, "Si 3p": 13, "Cu 3d": 4, "Ge 4s": 1, "the rest": 9}, "states_at_the_fermi_level_per_eV_per_atom_of_its_element": {"Sr 4d": 0.22, "Ca 3d": 0.13, "Cu 3d": 0.035, "Ge 4s": 0.003, "Ge 4p": 0.15, "Si 3p": 0.11}}, "structure": {"cell": {"a": 8.247, "b": 9.026, "c": 14.378}, "sites": [["Sr", "8f", 0.25, 0.25, 0.25], ["Ca", "8h", 0, 0.2432, 0], ["Cu", "8i", 0, 0, 0.329], ["Ge", "16n", 0.244, 0, 0.4152], ["Si", "8i", 0, 0, 0.1673]], "relaxed_in": "r²SCAN", "starting_structure": "a calculated one from the Open Quantum Materials Database"}, "ground_state": {"method": "r²SCAN", "program": "our DFT code", "energy_above_hull_meV_per_atom": 27, "magnetic_order": "none"}, "notes_on_the_results": {"notes": ["Within 1.5 eV of the Fermi level the density of states, per eV and atom and averaged over about 0.1 eV, is highest (0.57) at −0.90 eV. It stays above half of that from −1.18 to −0.23 eV. Within 1.5 eV of the Fermi level it is lowest (0.14) at +0.05 eV."]}, "run_times": {"this_property": ["Our DFT code, r²SCAN single point with density of states, 2 runs (12 atoms, 7×7×7 k-mesh, 12×12×12 k-mesh for the density of states): 52 to 68 s each on 16 vCPUs.", "Of these, the runs added for the analysis of the shells (methods run: r²SCAN) used 14 vCPU-minutes.", "Of these, the runs added for the analysis of the Fermi level (methods run: r²SCAN) used 18 vCPU-minutes.", "A calculation may also rest on runs that weren't added for it."]}}